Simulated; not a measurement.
{"formula": "La3Pd12Sn", "space_group": "P4/mmm", "property": "orbital make-up of the electronic states", "method": {"name": "r²SCAN, with Löwdin's projections of the states", "program": "our DFT code", "known_error": "In our tests on 61 crystals, our DFT code and VASP agreed within 0.05 eV on a centre and 1 point on a share nine times in ten, but another choice of orbitals often changes a share by 10 to 60% of itself, and typically moves a centre by 0.1 eV, or by 0.3 for an early metal's d and 0.7 for a metal's p."}, "notes": ["Our DFT code projects the states on free atoms' orbitals, made orthogonal by Löwdin's method, and our own script averages over energy, so counts and shares are approximate.", "A shell's centre is the mean energy of the middle 80% of its filled states, over all its element's atoms, and its marks are the means around their 10% and 90% points. Its count includes its share of the bonds, so a formally empty shell has one too.", "Energies are from the Fermi level, and states are counted down to −12 eV, or −17 for La 5d, Sn 5s and Sn 5p. A shell may have gaps between its marks, so its centre is a mean and needn't be a level. Weight in a distant band can pull a mark far out, and the centre too.", "Densities of states are of both spins, and are converged to about 5%, except beside narrow peaks and in dips. Those at the Fermi level are averaged over about 0.1 eV, so beside a steep edge they take in its tail.", "The rest of the states lies in shells that aren't named, such as most elements' outer s, or in no orbital, as between the atoms. Most metals' empty p shells aren't projected on, so their neighbours' counts and shares take in part of that weight.", "The d shell of La is wide enough to take in part of the neighbours' states, so its weight in the filled states and at the Fermi level can be too high.", "The f shell of La is empty in the free atom, so its count is mixed in from other states, and its weight in the filled states and at the Fermi level depends much on the projection.", "These states are calculated without spin–orbit coupling, which would split Sn 5p."], "structure": {"cell": {"a": 4.176, "c": 16.447}, "sites": [["La", "1a", 0, 0, 0], ["La", "2g", 0, 0, 0.2563], ["Pd", "1c", 0.5, 0.5, 0], ["Pd", "1d", 0.5, 0.5, 0.5], ["Pd", "2h", 0.5, 0.5, 0.2591], ["Pd", "4i", 0, 0.5, 0.1287], ["Pd", "4i", 0, 0.5, 0.387], ["Sn", "1b", 0, 0, 0.5]], "relaxed_in": "r²SCAN", "starting_structure": "a calculated one from the Alexandria database"}, "values": {"filled_shells": {"La 5d": {"electrons_per_atom": 2.2, "centre_eV": -2.98, "lower_mark_eV": -4.5, "upper_mark_eV": -0.7}, "La 4f": {"electrons_per_atom": 0.3, "centre_eV": -2.48, "lower_mark_eV": -3.9, "upper_mark_eV": -1.0}, "Pd 4d": {"electrons_per_atom": 9.3, "centre_eV": -2.75, "lower_mark_eV": -4.2, "upper_mark_eV": -1.3}, "Sn 5s": {"electrons_per_atom": 1.4, "centre_eV": -7.67, "lower_mark_eV": -9.4, "upper_mark_eV": -1.1}, "Sn 5p": {"electrons_per_atom": 2.3, "centre_eV": -4.42, "lower_mark_eV": -5.6, "upper_mark_eV": -1.5}}, "states_at_the_fermi_level_per_eV_per_atom": 0.23, "mean_states_per_eV_per_atom_in_ranges_from_the_fermi_level": {"−1.5 to 0 eV": 0.78, "−0.3 to 0 eV": 0.26, "0 to 0.3 eV": 0.21, "0 to 1.5 eV": 0.24}, "shares_at_the_fermi_level_percent": {"Pd 4d": 27, "La 5d": 24, "Sn 5p": 9, "La 4f": 2, "Sn 5s": 1, "the rest": 38}, "states_at_the_fermi_level_per_eV_per_atom_of_its_element": {"La 5d": 0.28, "La 4f": 0.024, "Pd 4d": 0.08, "Sn 5s": 0.026, "Sn 5p": 0.33}}, "ground_state": {"method": "r²SCAN", "program": "our DFT code", "energy_above_hull_meV_per_atom": 13, "magnetic_order": "none"}, "notes_on_the_results": {"notes": ["Within 1.5 eV of the Fermi level the density of states, per eV and atom and averaged over about 0.1 eV, is highest (1.54) at the lower end of that range. Within 1.5 eV of the Fermi level it is lowest (0.15) at +0.95 eV."]}, "run_times": {"this_property": ["Our DFT code, r²SCAN single point with density of states (16 atoms, 243 k-points, 1,024-point k-mesh for the density of states): 46 s on 16 vCPUs (Intel Xeon)."]}}